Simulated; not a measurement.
{"formula": "SrNiSb", "space_group": "P-6m2", "property": "orbital make-up of the electronic states", "method": {"name": "r²SCAN+rVV10, with Löwdin's projections of the states", "program": "our DFT code", "known_error": "In our tests on 61 crystals, our DFT code and VASP agreed within 0.05 eV on a centre and 1 point on a share nine times in ten, but another choice of orbitals often changes a share by 10 to 60% of itself, and typically moves a centre by 0.1 eV, or by 0.3 for an early metal's d and 0.7 for a metal's p."}, "notes": ["Our DFT code projects the states on free atoms' orbitals, made orthogonal by Löwdin's method, and our own script averages over energy, so counts and shares are approximate.", "A shell's centre is the mean energy of the middle 80% of its filled states, over all its element's atoms, and its marks are the means around their 10% and 90% points. Its count includes its share of the bonds, so a formally empty shell has one too.", "Energies are from the Fermi level, and states are counted down to −12 eV, or −17 for Sb 5s and Sb 5p. A shell may have gaps between its marks, so its centre is a mean and needn't be a level. Weight in a distant band can pull a mark far out, and the centre too.", "Densities of states are of both spins, and are converged to about 5%, except beside narrow peaks and in dips. Those at the Fermi level are averaged over about 0.1 eV, so beside a steep edge they take in its tail.", "The rest of the states lies in shells that aren't named, such as most elements' outer s, or in no orbital, as between the atoms. Most metals' empty p shells aren't projected on, so their neighbours' counts and shares take in part of that weight.", "The empty d shell of Sr is projected on for the shares, and not for the counts.", "The d shell of Sr is wide enough to take in part of the neighbours' states, so its weight at the Fermi level can be too high.", "These states are calculated without spin–orbit coupling, which would split Sb 5p."], "structure": {"cell": {"a": 4.314, "c": 4.642}, "sites": [["Sr", "1a", 0, 0, 0], ["Ni", "1d", "1/3", "2/3", 0.5], ["Sb", "1f", "2/3", "1/3", 0.5]], "relaxed_in": "r²SCAN+rVV10", "starting_structure": "a calculated one from the Alexandria database"}, "values": {"filled_shells": {"Ni 3d": {"electrons_per_atom": 9.0, "centre_eV": -1.26, "lower_mark_eV": -2.6, "upper_mark_eV": -0.5}, "Sb 5s": {"electrons_per_atom": 1.7, "centre_eV": -9.43, "lower_mark_eV": -10.0, "upper_mark_eV": -6.9}, "Sb 5p": {"electrons_per_atom": 4.3, "centre_eV": -2.64, "lower_mark_eV": -4.3, "upper_mark_eV": -0.5}}, "states_at_the_fermi_level_per_eV_per_atom": 0.66, "mean_states_per_eV_per_atom_in_ranges_from_the_fermi_level": {"−1.5 to 0 eV": 1.93, "−0.3 to 0 eV": 0.9, "0 to 0.3 eV": 0.48, "0 to 1.5 eV": 0.37}, "shares_at_the_fermi_level_percent": {"Ni 3d": 50, "Sb 5p": 28, "Sr 4d": 15, "Sb 5s": 1, "the rest": 5}, "states_at_the_fermi_level_per_eV_per_atom_of_its_element": {"Sr 4d": 0.3, "Ni 3d": 1.0, "Sb 5s": 0.019, "Sb 5p": 0.57}}, "ground_state": {"method": "r²SCAN+rVV10", "program": "our DFT code", "energy_above_hull_meV_per_atom": 73, "magnetic_order": "none"}, "notes_on_the_results": {"notes": ["Within 1.5 eV of the Fermi level the density of states, per eV and atom and averaged over about 0.1 eV, is highest (5.41) at −1.20 eV. It stays above half of that from −1.33 to −1.07 eV. Within 1.5 eV of the Fermi level it is lowest (0.27) at +0.50 eV."]}, "run_times": {"this_property": ["Our DFT code, r²SCAN+rVV10 single point with density of states, 2 runs (3 atoms, 800 k-points, 4,536-point k-mesh for the density of states): 29 s each on 4 vCPUs (Intel Xeon).", "Of these, the runs added for the analysis of the shells (methods run: r²SCAN+rVV10) used 1.9 vCPU-minutes.", "Of these, the runs added for the analysis of the Fermi level (methods run: r²SCAN+rVV10) used 1.9 vCPU-minutes.", "A calculation may also rest on runs that weren't added for it."]}}